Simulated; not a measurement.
{"formula": "CuScSnSe3", "space_group": "P2_1/m", "property": "effective masses", "method": {"name": "r²SCAN without spin–orbit coupling or phonons, as the bare bands' conductivity masses, averaged over each edge's carriers at 300 K", "program": "The DFT code and BoltzTraP2 26.3.1", "known_error": "In our tests against HSE06 with spin–orbit coupling, r²SCAN's mean masses were 8% off for the electrons of 12 semiconductors and 13% off for the holes of nine, which were mostly too light."}, "notes": ["A carrier's mass is the harmonic mean over directions.", "The distance to the next band is the least at one k-point, among the states within 0.1 eV of the edge.", "Spin–orbit coupling on its heavy atoms can change the masses markedly.", "Coordinates of k are in the reciprocal axes of the conventional cell.", "The remaining notes are on the crystal's structure and ground state.", "r²SCAN puts Cu's and Ag's filled d levels too high, so such a compound's gap is typically 0.6 to 1.1 eV too narrow, and can close."], "caution": "Some of these results are doubtful; see the notes after them.", "structure": {"cell": {"a": 8.185, "b": 3.919, "c": 8.803, "beta": 104.96}, "sites": [["Cu", "2e", 0.0794, 0.25, 0.0819], ["Sc", "2e", 0.6763, 0.25, 0.6658], ["Sn", "2e", 0.1963, 0.25, 0.7407], ["Se", "2e", 0.1046, 0.25, 0.3661], ["Se", "2e", 0.5601, 0.25, 0.3437], ["Se", "2e", 0.7626, 0.25, 0.9809]], "relaxed_in": "r²SCAN", "starting_structure": "a calculated one from the Open Quantum Materials Database"}, "values": {"electron_mass_mₑ": 0.81, "electron_masses_by_direction_mₑ": {"along b": 0.46, "at 17° from [10−1]": 1.0, "at 13° from [101]": 1.8}, "electron_density_of_states_mass_mₑ": 1.8, "effective_density_of_conduction_states_at_300_K_per_cm3": 6e+19, "conduction_bottom_at": "near k = (0.01, 0, 0.22)", "distance_to_the_next_conduction_band_eV": 0.0, "hole_mass_mₑ": 1.5, "hole_masses_by_direction_mₑ": {"along b": 0.7, "at 11° from a": 3.2, "at 11° from the normal to the ab plane": 3.6}, "hole_density_of_states_mass_mₑ": 3.5, "effective_density_of_valence_states_at_300_K_per_cm3": 1.7e+20, "valence_top_at": "near k = (0.37, 0.06, −0.4)", "distance_to_the_next_valence_band_eV": 0.06}, "ground_state": {"method": "r²SCAN", "program": "dft", "energy_above_hull_meV_per_atom": 51, "magnetic_order": "none"}, "notes_on_the_results": {"notes": ["HSE06 puts the conduction bottom at zone-boundary point k = (0, 0.5, 0), so the electrons' masses may differ from these.", "The remaining notes are on the crystal's structure and ground state.", "The crystal's relaxation moved far from the starting structure."]}, "run_times": {"this_property": ["r²SCAN single point with band energies, 2 runs (12 atoms, 36 k-points): 19 s (bands at 2 k-points) and 24 s (bands at 59 k-points) on 4 vCPUs (Intel Xeon).", "r²SCAN single point with band energies, 5 runs (12 atoms, 36 k-points): from 8 s (bands at 198 k-points) to 30 s (bands at 320 k-points) on 16 vCPUs, summing to 90 s.", "BoltzTraP2, band interpolation and Boltzmann transport (12 atoms, 6 bands, 759 irreducible k-points): 37 s on 4 vCPUs (AMD EPYC).", "Together these used 29 vCPU-minutes."]}}